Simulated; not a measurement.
{"step": "CH3CHCHC* → CH2CHCHC* + H*", "face": "Co(0001)", "about": "Part of a network of reactions for the thermal atomic layer deposition of Co on itself. The slab was cut from the crystal at rev-vdW-DF2's lattice (a = 2.478, c = 4.003 Å), and is 6.0 Å thick, with its lowest 50% of atoms held. It's a magnet in rev-vdW-DF2, with up to 1.7 μB on an atom, and the learned potentials that proposed its structures take no spin. In rev-vdW-DF2's tests of this slab with Cl, CO and an adatom, a finer k-mesh than the energies' moved an energy of adsorption by up to 0.02 eV (1.2%), a wider cell (where the site was the same) by 0.01 eV (0.7%), and more held layers by 0.02 eV (0.9%), where the percentages are of those energies' mean size. r²SCAN+rVV10 makes the clean slab a stronger magnet than rev-vdW-DF2 does (1.80 μB an atom against 1.67), and can stand apart on it: counted from CH₄ and H₂, it puts a C atom 0.67 eV higher, against at most 0.13 on the pure metals without spin.", "method": "Plane-wave PAW DFT in our DFT code. rev-vdW-DF2 made the structures and vibrations, from starts that learned potentials proposed, and r²SCAN+rVV10, optB88-vdW and RPBE are single points on those structures. optB88-vdW is close kin to rev-vdW-DF2, so their agreement shows little, and RPBE has no dispersion, so it binds large fragments too weakly. A star marks what is adsorbed. Each fragment is alone in its cell on a clean face, where a film that grows is crowded and rough. Energies are electronic, with no zero-point energy unless they say so. The slab is Co64, with its lowest 32 atoms held, in a cell of 0.85 nm² by 22.5 Å, with a dipole correction. Its k-mesh is 2×2 shifted for structures and 3×3 shifted for energies, which are extrapolated from a Gaussian smearing of 0.2 eV. Each energy had a search for lower electronic states. rev-vdW-DF2's also tested for a magnet, and the other methods have spin only where it found one. Wavenumbers are with the slab held still, so by the reduced mass the stretch of a bond to one of its atoms is too low, by up to about half where that atom is much the lighter. Reactants and products are each at their lowest found, and apart, from runs that aren't among those timed here. Atoms count as bonded within 1.22 times the sum of their covalent radii plus 0.1 Å, and hollows of different stacking aren't told apart.", "search": "The learned potential PET-MAD began 18 scans and 40 guesses with the bonds half made, and refined the lowest, which it also tried at 24 other places. Another learned potential climbed from 32 copies of the lowest tops. DFT tried 3 of the lowest paths, and a lower one may exist. Moves between sites and conformers are taken to be faster than the step. One calculator jumped between all these structures, which is the likely cause of any warning on its trajectory's energy.", "known_errors": ["Against 15 barriers of small molecules on Ru, Rh, Ir and NiAl, derived from measurements (three are those of functionals that match molecular beams, one of them RPBE), the mean absolute error was 0.41 eV (46% of the mean size) in rev-vdW-DF2, 0.50 (55%) in r²SCAN+rVV10, 0.35 (39%) in optB88-vdW and 0.16 (18%) in RPBE. On average rev-vdW-DF2 put the 7 from the gas 0.56 eV (77%) too low, the 5 splittings on the surface 0.29 eV (31%) too low and the 3 recombinations 0.28 eV (22%) too high. In rev-vdW-DF2, 29 differences between them of over 0.2 eV (0.87 on average) were 58% off, and 86% had the right sign. So rev-vdW-DF2 missed our pass mark (0.2 eV and 25%, with differences under 50% off and 85% right in sign). RPBE met it. Trends between faces are barely tested. No measured case had a halogen, a precursor or a large ligand, or was on Mo or a silicide.", "A random 162 steps were searched again on PET-MAD alone, about three times as hard and from another seed. In rev-vdW-DF2 its top was over 0.1 eV lower (about 14% of a typical barrier) in 24, and that much higher in 11. Only 10 of the lower ones were converged saddles that lead to the products, and those were at most 0.5 eV lower.", "As a test of the program alone, VASP made r²SCAN+rVV10 single points on the same structures for 1099 steps of smaller fragments without spin. Its barriers differed from our DFT code's by a mean 0.004 eV (0.6% of their mean size), and by at most 0.03."], "outcome": "The top is a saddle that was converged on DFT's forces, with a negative curvature along its mode. DFT relaxations from its two sides gave the structures before and after it. Those could stop at 0.05 eV/Å, so either may be a shelf and no true minimum.", "top_above_the_reactants_eV": {"rev-vdW-DF2": 0.37, "r²SCAN+rVV10": 0.44, "optB88-vdW": 0.48, "RPBE": 0.6, "range": "0.23 eV, 49% of their mean size (0.11 eV without RPBE)"}, "reaction_energy_eV": {"rev-vdW-DF2": -0.28, "r²SCAN+rVV10": -0.16, "optB88-vdW": -0.22, "RPBE": -0.06, "range": "0.22 eV, 122% of their mean size (0.12 eV without RPBE)", "signs": "agree"}, "rates": {"about": "By transition-state theory, at kT/h over the highest in free energy of the top and the two sides, with no tunnelling, diffusion or count of equivalent paths. Where two fragments meet, a constant is per site, and is to be multiplied by both coverages. The adsorbate's atoms vibrate harmonically on a rigid slab, with imaginary modes and those under 50 cm⁻¹ raised to that, which understates the entropy of what is loosely bound.", "°C": [200, 300, 400], "forward": {"rev-vdW-DF2_zero_point_change_to_the_top_eV": -0.15, "rev-vdW-DF2_prefactor_over_the_top_at_300_°C_per_s": "1.7e+12", "log10_rate_constant_per_s": {"rev-vdW-DF2": [9.8, 10.3, 10.6], "r²SCAN+rVV10": [9.1, 9.7, 10.1], "optB88-vdW": [8.6, 9.3, 9.7], "RPBE": [7.3, 8.2, 8.9], "range": [2.5, 2.1, 1.7], "range_without_RPBE": [1.2, 1.0, 0.9]}}, "backward": {"rev-vdW-DF2_zero_point_change_to_the_top_eV": -0.02, "rev-vdW-DF2_prefactor_over_the_top_at_300_°C_per_s": "7.7e+12", "log10_rate_constant_per_s": {"rev-vdW-DF2": [6.1, 7.4, 8.2], "r²SCAN+rVV10": [6.7, 7.8, 8.6], "optB88-vdW": [5.7, 7.0, 7.9], "RPBE": [6.0, 7.3, 8.2], "range": [1.0, 0.8, 0.7], "range_without_RPBE": [1.0, 0.8, 0.7]}}}, "in_rev-vdW-DF2": {"apart": {"CH3CHCHC*": "C to 3 Co; C to 1 Co (×2)", "CH2CHCHC*": "C to 3 Co; C to 1 Co (×3)", "H*": "H to 3 Co"}, "along_the_path": {"before": {"eV_against_the_top_on_the_structures_mesh": -0.33, "parting_C6–H7_Å": 1.1, "bonded": "C to 3 Co; C to 1 Co (×2)"}, "top": {"eV_against_the_top_on_the_structures_mesh": 0.0, "parting_C6–H7_Å": 1.49, "bonded": "C to 3 Co (×2); C to 1 Co (×2); H to 1 Co"}, "after": {"eV_against_the_top_on_the_structures_mesh": -0.38, "parting_C6–H7_Å": 2.29, "bonded": "C to 3 Co (×2); C to 1 Co (×2); H to 3 Co"}}, "at_the_top": {"bonds_to_the_slab_Å": {"C1–Co(s)": [1.87, 1.87, 1.92], "C2–Co(s)": [2.02], "C4–Co(s)": [2.22, 2.28, 2.33], "C6–Co(s)": [2.11], "H7–Co(s)": [1.58]}, "own_bonds_Å": {"C1–C2": 1.42, "C2–H3": 1.1, "C2–C4": 1.46, "C4–H5": 1.13, "C4–C6": 1.47, "C6–H8": 1.09, "C6–H9": 1.1}, "bader_charge_e": -0.8, "bader_charges_e": {"C1": -0.52, "C2": -0.1, "H3": 0.05, "C4": -0.18, "H5": 0.03, "C6": -0.11, "H7": -0.07, "H8": 0.05, "H9": 0.04}, "work_function_eV": {"clean": 5.21, "with_it": 4.41}, "d_band_centre_of_the_bonded_atoms_when_clean_eV": -1.39, "moment_of_the_cell_μB": {"clean": 106.89, "with_it": 103.73}, "largest_move_of_a_slab_atom_Å": 0.18, "wavenumbers_cm-1": "913i 127 198 252 293 337 400 435 504 525 585 781 855 948 1019 1075 1090 1114 1166 1237 1309 1408 1703 2616 2985 3018 3060", "structure_Å": "C1 0.00 0.00 1.20; C2 1.00 -0.66 1.97; H3 1.67 -0.11 2.66; C4 1.16 -2.10 1.81; H5 0.19 -2.68 1.89; C6 2.35 -2.82 2.28; H7 3.38 -3.36 1.36; H8 2.14 -3.78 2.77; H9 3.06 -2.20 2.85; Co(s) -1.29 -0.69 0.04; Co(s) 1.30 -0.68 -0.03; Co(s) -0.01 1.50 0.09; Co(s) -0.01 -2.86 0.01; Co(s) 2.47 -2.84 0.18"}}, "doubts": ["Some of these results are doubtful; see the notes after them."], "notes_on_the_results": {"doubts": ["The top changes the cell's moment by -3.2 μB in rev-vdW-DF2, but by -1.1 in r²SCAN+rVV10, so their magnetic states may differ."]}, "run_times": ["a search for a fragment's poses with the learned potential PET-MAD (73 atoms): 403 s on 16 vCPUs (Intel Xeon).", "a search for a step's saddles with the learned potential PET-MAD (73 atoms): 665 s on 16 vCPUs (AMD EPYC).", "rev-vdW-DF2 search for a saddle and its ends in our DFT code, with the learned potential PET-MAD choosing the steps, 2 runs (73 atoms): 574 to 777 s each on 16 vCPUs (AMD EPYC, Intel Xeon).", "rev-vdW-DF2 relaxation of a slab in our DFT code (64 atoms): 82 s on 16 vCPUs (Intel Xeon).", "rev-vdW-DF2 single point on a slab in our DFT code, with a search for lower electronic states, 3 runs (64 to 73 atoms): 138 to 294 s each on 16 vCPUs (AMD EPYC, Intel Xeon).", "r²SCAN+rVV10 single point on a slab in our DFT code, with a search for lower electronic states, 2 runs (64 to 73 atoms): 241 to 401 s each on 16 vCPUs (AMD EPYC).", "optB88-vdW single point on a slab in our DFT code, with a search for lower electronic states, 2 runs (64 to 73 atoms): 277 to 324 s each on 16 vCPUs (Intel Xeon).", "RPBE single point on a slab in our DFT code, with a search for lower electronic states, 2 runs (64 to 73 atoms): 124 to 806 s each on 16 vCPUs (AMD EPYC, Intel Xeon).", "searches for saddles and their ends with a learned potential, and not DFT (73 atoms): 15 s on one shared H100.", "rev-vdW-DF2 force constants of an adsorbate by finite differences in our DFT code, 2 runs (73 atoms): 460 to 848 s each on 16 vCPUs (AMD EPYC, Intel Xeon)."]}